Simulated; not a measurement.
{"formula": "Zn(OH)2", "space_group": "P2_12_12_1", "property": "lattice thermal conductivity", "of": {"temperature_K": 300}, "method": {"name": "the phonons' Boltzmann equation with three-phonon, four-phonon and isotope scattering, and wave-like tunnelling between branches, on forces from r²SCAN", "program": "The DFT code, phono3py 4.13 and FourPhonon 1.3, with our own scripts for the force constants", "known_error": "In our test of r²SCAN near 300 K on 44 crystals that are bonded in three dimensions, it lay typically 13% above single crystals' measured values and 50% above polycrystals', and one in ten was off by a factor of 2. None of those was a metal or a magnet, or held hydrogen."}, "notes": ["The crystal is taken as perfectly ordered, and any mixing of its elements on one kind of site, as in a solid solution, would usually lower the conductivity, and greatly if their masses differ widely.", "The conductivity is a mean over directions, for the perfect lattice as it is at 0 K, whether or not that survives to this temperature.", "The force constants were fitted to the forces in 70 randomly displaced supercells, with Born charges found by perturbation theory with r²SCAN.", "The strongest bonds set the cubic forces' share, which says little of a loosely held atom.", "The carriers' medians are weighted by the heat that each mode carries, and that of the free path needn't be the product of the other two. These medians follow whichever modes still carry the heat, so more scattering can raise them.", "Branches are counted from the lowest at each wavevector.", "The phonons' mesh has 315 wavevectors, and a listed mode's share of the heat is that of all its equivalent wavevectors together. The modes nearest Γ also stand for the longer waves that the mesh misses, so their shares, and those of the lowest frequencies, depend on the mesh.", "Tunnelling between branches is in the conductivity, and is left out of the shares of the heat and of the medians.", "Hydrogen's zero-point motion is large, and its effect on the force constants is left out. In our test, r²SCAN gave LiH 1.5 times its measured conductivity, and NaH 3 times a pressed pellet's.", "An element's sites are numbered in the order in which the structure lists them.", "Wavevectors q are in the reciprocal axes of the conventional cell.", "The remaining notes are on the crystal's structure and ground state.", "The gap in r²SCAN is typically 20 to 30% too narrow, by our tests."], "structure": {"cell": {"a": 4.921, "b": 5.236, "c": 8.063}, "sites": [["Zn", "4a", 0.0617, 0.1561, 0.1268], ["O", "4a", 0.1349, 0.6107, 0.5821], ["O", "4a", 0.1872, 0.836, 0.2201], ["H", "4a", 0.143, 0.1376, 0.7827], ["H", "4a", 0.1953, 0.4366, 0.6086]], "relaxed_in": "r²SCAN", "starting_structure": "a calculated one from the Materials Project"}, "values": {"conductivity_W_per_m_K": 6.0, "conductivity_by_axis_W_per_m_K": {"a": 5.9, "b": 6.0, "c": 6.1}, "isotopically_pure_conductivity_W_per_m_K": 6.1, "conductivity_in_100_nm_grains_W_per_m_K": 3.5, "conductivity_by_axis_within_one_100_nm_grain_W_per_m_K": {"a": 3.5, "b": 3.7, "c": 3.5}, "frequency_below_which_heat_is_carried_in_100_nm_grains_cm-1": {"50%": 54, "90%": 106}, "percent_of_heat_by_the_lowest_three_branches_in_100_nm_grains": 73, "lattice_thermal_diffusivity_mm2_per_s": 2.7, "isochoric_heat_capacity_MJ_per_m3_K": 2.2, "heat_carriers": {"median_free_path_nm": 60, "median_speed_km_per_s": 2.2, "median_lifetime_ps": 23, "percent_of_heat_capacity_that_carries_half_the_heat": 0.88}, "frequency_below_which_heat_is_carried_cm-1": {"50%": 43, "90%": 84}, "percent_of_heat_by_frequency_cm-1": {"0 to 20": 4, "20 to 40": 41, "40 to 60": 28, "60 to 80": 15, "80 to 100": 5, "100 to 120": 2, "over 120": 5}, "percent_of_heat_by_branch": {"1": 33, "2": 31, "3": 19, "4": 5, "5": 5, "6": 1, "7 to 60": 6}, "modes_that_carry_the_most_heat": [{"branch": 2, "at": "q = (0, 1/7, 0)", "equivalent_wavevectors": 2, "frequency_cm-1": 23, "speed_km_per_s": 2.5, "lifetime_ps": 130, "percent_of_heat": 3.6}, {"branch": 2, "at": "q = (0, 0, 1/5)", "equivalent_wavevectors": 2, "frequency_cm-1": 24, "speed_km_per_s": 2.7, "lifetime_ps": 110, "percent_of_heat": 3.2}, {"branch": 1, "at": "q = (0, 0, 1/5)", "equivalent_wavevectors": 2, "frequency_cm-1": 20, "speed_km_per_s": 2.5, "lifetime_ps": 110, "percent_of_heat": 2.9}, {"branch": 2, "at": "q = (1/9, 0, 0)", "equivalent_wavevectors": 2, "frequency_cm-1": 21, "speed_km_per_s": 2.7, "lifetime_ps": 110, "percent_of_heat": 2.8}, {"branch": 3, "at": "q = (0, 0, 1/5)", "equivalent_wavevectors": 2, "frequency_cm-1": 33, "speed_km_per_s": 4.0, "lifetime_ps": 42, "percent_of_heat": 2.6}, {"branch": 1, "at": "q = (1/9, 0, 0)", "equivalent_wavevectors": 2, "frequency_cm-1": 18, "speed_km_per_s": 2.4, "lifetime_ps": 120, "percent_of_heat": 2.6}, {"branch": 2, "at": "q = (1/9, 1/7, 0)", "equivalent_wavevectors": 4, "frequency_cm-1": 30, "speed_km_per_s": 2.4, "lifetime_ps": 59, "percent_of_heat": 2.5}, {"branch": 1, "at": "q = (1/9, 1/7, 1/5)", "equivalent_wavevectors": 8, "frequency_cm-1": 27, "speed_km_per_s": 2.0, "lifetime_ps": 46, "percent_of_heat": 2.4}], "heat_capacity_weighted_anharmonic_linewidth_percent_of_frequency": 2.7, "cubic_forces_at_classical_thermal_displacements_percent_of_harmonic": 23, "four_phonon_percent_of_heat_carrying_phonons_scattering": 14, "tunnelling_percent_of_conductivity": 4}, "ground_state": {"method": "r²SCAN", "program": "dft", "energy_above_hull_meV_per_atom": 1, "magnetic_order": "none"}, "notes_on_the_results": {"notes": ["The conductivity would be 17% higher without four-phonon scattering, and unchanged in the relaxation-time approximation.", "Our own correction for the longest sound waves, which phono3py's mesh samples poorly, gives 17% of the conductivity.", "The grains' walls are taken to scatter every phonon. The conductivity in grains includes 0.22 W/(m K) of tunnelling, which was calculated again with the walls' scattering added to the modes' widths. The values by axis within one grain include tunnelling.", "Tunnelling isn't calculated again for the mean values without four-phonon scattering and with one isotope of each element, but is held at 0.22 W/(m K).", "By the fitted force constants, the lowest optical mode at Γ is 65 cm⁻¹, with 68% of its kinetic energy on Zn and 30% on O (19% on O2 and 11% on O1); and the lowest mode of the waves that double the cell, at q = (0, 0, 1/2), is 47 cm⁻¹, moving the atoms mostly along b, with 67% of its kinetic energy on Zn and 31% on O (17% on O2 and 14% on O1). A mode can be low because its atoms are heavy, so these shares needn't show which atom is held most loosely.", "A separate calculation of its harmonic spectrum, by frozen waves, found no imaginary mode at its own wavevectors."]}, "run_times": {"this_property": ["Drawing of randomly displaced supercells: 2 s on 4 vCPUs (Intel Xeon).", "r²SCAN single point, 70 runs: from 5 s (60 atoms, 9 k-points) to 16 s (100 atoms, 2×2×2 k-mesh) on 16 vCPUs, summing to 11 min.", "r²SCAN single point, 4 runs (60 atoms, 6 k-points): 12 to 14 s each on 4 vCPUs (AMD EPYC), summing to 51 s.", "r²SCAN DFPT permittivity and Born charges with their ground state (20 atoms, 48 k-points, further k-points of its own for the field's response): 13 s on 16 vCPUs (AMD EPYC).", "phono3py and FourPhonon, phonon Boltzmann transport with three-phonon scattering and randomly sampled four-phonon processes, after a fit of force constants to given forces (20 atoms, 315 three-phonon q-points): 4.9 min on 16 vCPUs (AMD EPYC).", "Together these used 4.2 vCPU-hours."]}}